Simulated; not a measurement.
{"formula": "C12H16N2O4S", "space_group": "C2", "property": "Bader charges", "method": {"name": "r²SCAN+rVV10, with Bader's analysis of the density", "program": "our DFT code", "known_error": "In our tests on over 100 crystals, our DFT code's and VASP's mean charges of an element differed by 0.01 e in the median, and by about 0.3 e at most, in perchlorates, where our DFT code's match a calculation with all the electrons."}, "notes": ["Sites are numbered by element in the order of the structure's list, and are given only where an element's atoms differ by 0.05 e or more.", "A Bader charge is not an oxidation state: in a salt it's usually smaller, and in an alloy it also counts how the atoms share the space.", "Our own script averages the atoms' charges, and gives any maximum of the density on a bond between two like atoms of a non-metal or metalloid to those atoms.", "The remaining notes are on the crystal's structure and ground state.", "In a crystal of molecules, the gap in r²SCAN+rVV10 was typically 35 to 45% narrower than by G₀W₀ in our tests."], "structure": {"cell": {"a": 28.813, "b": 6.085, "c": 7.309, "beta": 94.5}, "sites": [["C", "4c", 0.0313, -0.0275, 0.3029], ["C", "4c", 0.0534, 0.1601, 0.2438], ["C", "4c", 0.0564, 0.5634, 0.838], ["C", "4c", 0.0577, 0.7984, 0.3785], ["C", "4c", 0.0758, 0.3751, 0.7671], ["C", "4c", 0.0849, 0.7368, 0.8997], ["C", "4c", 0.1017, 0.175, 0.2605], ["C", "4c", 0.1059, 0.8111, 0.3953], ["C", "4c", 0.1237, 0.3587, 0.7598], ["C", "4c", 0.1275, 0, 0.3366], ["C", "4c", 0.1329, 0.7234, 0.8906], ["C", "4c", 0.1516, 0.5337, 0.8217], ["H", "4c", -0.0063, 0.9604, 0.2903], ["H", "4c", 0.019, 0.5766, 0.8443], ["H", "4c", 0.0331, 0.2951, 0.1825], ["H", "4c", 0.0408, 0.6516, 0.4248], ["H", "4c", 0.0537, 0.2405, 0.7163], ["H", "4c", 0.0701, 0.8834, 0.9559], ["H", "4c", 0.1193, 0.32, 0.2137], ["H", "4c", 0.127, 0.6762, 0.4523], ["H", "4c", 0.1396, 0.2121, 0.7082], ["H", "4c", 0.1556, 0.8577, 0.9354], ["H", "4c", 0.1911, 0.012, 0.4933], ["H", "4c", 0.1904, 0.148, 0.2893], ["H", "4c", 0.1928, 0.8758, 0.2911], ["H", "4c", 0.2101, 0.4825, 0.68], ["H", "4c", 0.219, 0.6558, 0.8551], ["H", "4c", 0.215, 0.3921, 0.8999], ["O", "4c", 0.2118, 0.0062, 0.7071], ["O", "4c", 0.2159, 0.496, 0.4468], ["O", "4c", 0.221, 0.3137, 0.1548], ["O", "4c", 0.2207, 0.7102, 0.1694], ["N", "4c", 0.1776, 0.0112, 0.3547], ["N", "4c", 0.2016, 0.5146, 0.8128], ["S", "4c", 0.2365, 0.5079, 0.2689]], "relaxed_in": "r²SCAN+rVV10", "starting_structure": "a measured one from the Crystallography Open Database"}, "values": {"mean_charges_e": {"C": 0.02, "H": 0.24, "O": -1.43, "N": -1.22, "S": 4.06}, "charges_of_unlike_sites_e": {"C1": -0.04, "C2": -0.04, "C3": -0.05, "C4": -0.03, "C5": -0.03, "C6": -0.03, "C7": -0.02, "C8": -0.02, "C9": -0.02, "C10": 0.29, "C11": 0.01, "C12": 0.27, "H1": 0.05, "H2": 0.03, "H3": 0.04, "H4": 0.05, "H5": 0.05, "H6": 0.06, "H7": 0.08, "H8": 0.09, "H9": 0.1, "H10": 0.1, "H11": 0.54, "H12": 0.52, "H13": 0.54, "H14": 0.53, "H15": 0.51, "H16": 0.52, "N1": -1.26, "N2": -1.19}, "mean_basin_volumes_Å3": {"C": 11.6, "H": 5.1, "O": 16.7, "N": 12.6, "S": 3.6}}, "ground_state": {"method": "r²SCAN+rVV10", "program": "our DFT code", "energy_above_hull_meV_per_atom": 148, "magnetic_order": "none"}, "notes_on_the_results": {"notes": ["The remaining notes are on the crystal's structure and ground state.", "Its volume ends 6% smaller than in the measured structure from which it began. The calculation leaves out thermal and zero-point expansion."]}, "run_times": {"this_property": ["Our DFT code, r²SCAN+rVV10 single point with Bader charges (70 atoms, 64 k-points): 54 s on 16 vCPUs (AMD EPYC)."]}}